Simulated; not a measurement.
{"title": "Diffusion of Ga through ZrN, by N vacancies", "series": ["Ga in conducting nitrides, on a non-metal's site", "Guests in ZrN, on the N site"], "method": "Plane-wave PAW DFT in our DFT code, in a neutral periodic cell of the ideal crystal, of fixed size, at 0 K, with no zero-point energy or spin–orbit coupling. The learned potential PET-OMat-S 1.0 proposed starting structures, and gives none of the values. r²SCAN relaxed them with quicker settings: a 2×2×2 k-mesh, a smearing of 0.2 eV, coarser grids, larger cores for a host's late metals, and plane waves that fade out around 390 eV. r²SCAN's energies are single points at those structures, on a 6×6×6 mesh (interpolated from a coarser one) with that cutoff at 510 eV and a search for lower electronic and magnetic states, and are extrapolated from a smearing of 0.1 eV to none. PBEsol, RPBE and optB86b-vdW gave single points on the coarse mesh, with spin only where r²SCAN has moments and with those structures stretched to each one's own lattice, and take r²SCAN's correction for the mesh.", "search": "The potential found 5 forms and tried 49 paths between them. r²SCAN then made 7 relaxations, screened the saddles that could matter by single points, and made 6 climbing-image elastic bands, from bent starts. No saddle's vibrations were calculated. The search allows one vacancy, within 5.9 Å of the guest, and at most one host atom on a wrong site, so it leaves out clusters of vacancies. This is diffusion through the perfect lattice, while in a real film grain boundaries are often much faster.", "definitions": "The migration barrier is the highest saddle of the lowest path found on which the guest can travel without end, over the defect's lowest form. The pair has to travel as a whole, so the vacancy must also get round the guest, or leave it and come back. A binding energy is positive where the two attract. The activation energies are the highest saddle over the lone guest on its site, with and without the cost of making the vacancy, and hold at low temperature while few guests are paired. But where a vacancy costs less than the binding energy, most guests on these sites are paired in equilibrium, so the one with equilibrium vacancies counts from the pair, and equals the migration barrier. Clusters aren't allowed for. A guest that prefers another sort of site has to pay that difference too. A removed host atom goes to a reservoir at either of two limits. Each is where the host meets that pure element (hexagonal close-packed Zr; N₂ gas) or, if that comes first, where the other element's vacancies cost nothing. Each method has its own limits, which are named as in r²SCAN. These are outer bounds, which ignore antisites, the host's other compounds and any that the guest would form. A relaxation volume is by how much the defect would swell a free crystal, and directions are on the conventional cell's three axes.", "known_errors": "Against measurements, the main method's activation energies with equilibrium vacancies, taken at a pure element's chemical potential or midway between the two and not at these records' narrower limits, were 51% off on average (2.25 eV, and at worst 101% too high, for Mo in MoSi₂) for 10 cases in TiC, ZrC, NbC, NiAl, MoSi₂, TiSi₂, CoSi₂ and TiN, and 9 were too high. That misses our mark for the values. The other functionals erred alike. The cell's size and the search's limits explain a part. The rest, which wasn't tested, is probably that real samples are off stoichiometry, and diffuse by clusters of defects or along boundaries. So diffusion in a real film may be many decades faster. The barrier wasn't checked apart from the other terms. In tests, a final mesh 1.6 times as dense moved 9 barriers by 0.01 eV on average (0.4% of their size, and 0.03 eV at most), and 21 vacancies' formation energies by 0.03 eV on average (1.4% of their size, and 0.13 eV at most). Cells of twice the size moved 14 barriers by 0.09 eV on average (3.0% of their size, and 0.39 eV at most), and 12 vacancies' formation energies by 0.07 eV on average (2.3% of their size, and 0.29 eV at most). VASP in our DFT code's place moved 7 barriers by 0.01 eV on average (0.3% of their size, and 0.02 eV at most), and 4 vacancies' formation energies by 0.01 eV on average (0.3% of their size, and 0.02 eV at most). The search can miss a lower path or form. Of 53 routes that a test searched again, twice as hard and with other potentials, 4 ended with a saddle or a resting form over 0.1 eV lower, and 2 with one that much higher, by up to 23% of the barrier. Binding energies are less sure in proportion. The denser mesh moved 7 of them by 0.03 eV on average (9% of their size, and 0.06 eV at most), and the larger cells moved 10 by 0.04 eV (10%, and 0.14 eV at most).", "host": {"name": "ZrN", "structure": "rock salt", "space_group": "Fm-3m (225)", "r²SCAN lattice constants, Å": [4.586, 4.586, 4.586], "r²SCAN bulk modulus, GPa": 262, "supercell": "128 sites, at least 12.97 Å from their images", "formation energy, eV per atom": {"r²SCAN": -1.94, "PBEsol": -1.94, "RPBE": -1.54, "optB86b-vdW": -1.95}, "r²SCAN mean Bader charges, e": {"Zr": 1.98, "N": -1.98}, "r²SCAN chemical potentials, in eV from the pure elements'": {"Zr-rich (where N vacancies cost nothing)": {"Zr": -0.4, "N": -3.48}, "N-rich (where Zr vacancies cost nothing)": {"Zr": -2.62, "N": -1.26}}}, "values": {"migration barrier, eV": {"r²SCAN": 3.32, "PBEsol": 3.21, "RPBE": 2.98, "optB86b-vdW": 3.25}, "vacancy's formation energy, eV": {"against pure N": {"r²SCAN": 3.48, "PBEsol": 3.4, "RPBE": 2.63, "optB86b-vdW": 3.5}, "Zr-rich (where N vacancies cost nothing)": {"r²SCAN": 0.0, "PBEsol": 0.0, "RPBE": 0.0, "optB86b-vdW": 0.0}, "N-rich (where Zr vacancies cost nothing)": {"r²SCAN": 2.22, "PBEsol": 2.97, "RPBE": 1.97, "optB86b-vdW": 2.82}}, "activation energy with equilibrium vacancies, eV": {"Zr-rich (where N vacancies cost nothing)": {"r²SCAN": 3.32, "PBEsol": 3.21, "RPBE": 2.98, "optB86b-vdW": 3.25}, "N-rich (where Zr vacancies cost nothing)": {"r²SCAN": 5.36, "PBEsol": 6.0, "RPBE": 4.78, "optB86b-vdW": 5.88}}, "binding energy of the lowest pair, eV": {"r²SCAN": 0.18, "PBEsol": 0.18, "RPBE": 0.16, "optB86b-vdW": 0.19}, "activation energy at a fixed concentration of vacancies, eV": {"r²SCAN": 3.15, "PBEsol": 3.03, "RPBE": 2.81, "optB86b-vdW": 3.06}, "r²SCAN binding energy of a pair 5.62 Å apart, partly with the quicker settings, eV": 0.01, "the path's highest hop that moves the guest": {"in which": "the guest moves 3.09 Å", "its top over the lowest pair, eV": {"r²SCAN": 3.19, "PBEsol": 3.19, "RPBE": 2.98, "optB86b-vdW": 3.16}}, "directions": "That barrier is for travel in all three dimensions.", "agreement": "r²SCAN, PBEsol, RPBE and optB86b-vdW put the migration barrier from 2.98 to 3.32 eV, a spread of 10% of r²SCAN's value."}, "rates": {"about": "Each is log₁₀ of a rate in s⁻¹, as ν exp(−E/kT) with that functional's energy. ν is 17 THz, the frequency in a sine-shaped well of the limiting hop's r²SCAN height, length and mass. That leaves out the entropy and the number of equivalent hops, which can add two or more decades, and an error of 0.1 eV is 0.75 decades at 400 °C.", "one pair's passages over the highest saddle": {"100 °C": {"r²SCAN": -31.7, "PBEsol": -30.1, "RPBE": -27.0, "optB86b-vdW": -30.7}, "400 °C": {"r²SCAN": -11.6, "PBEsol": -10.8, "RPBE": -9.1, "optB86b-vdW": -11.1}, "800 °C": {"r²SCAN": -2.4, "PBEsol": -1.8, "RPBE": -0.8, "optB86b-vdW": -2.0}}}, "the lowest form, in r²SCAN": {"form": "The guest is on a site of N, 0.02 Å from its centre. Empty site: N (4.6 Å from the guest).", "guest's nearest atoms' distances, Å": {"Zr": [2.43, 2.45, 2.45, 2.45, 2.45, 2.46]}, "guest's Bader charge, e": -1.6, "guest's Bader volume, Å³": 18.5, "guest's moment, μB": 0.0, "relaxation volume, Å³": 14.4, "atoms around the guest (x y z from it, Å)": "Zr 2.43 0.00 0.00; Zr -0.01 2.45 0.00; Zr -0.01 0.00 2.45; Zr -0.01 0.00 -2.45; Zr -0.01 -2.45 0.00; Zr -2.46 0.00 0.00; N 2.30 -2.33 0.00; N 2.30 0.00 -2.33; N 2.30 0.00 2.33; N 2.30 2.33 0.00; N -0.01 -2.32 -2.32; N -0.02 2.33 -2.33; N -0.02 -2.33 2.33; N -0.02 2.33 2.33; N -2.34 0.00 2.33; N -2.34 2.33 0.00; N -2.34 0.01 -2.33; N -2.34 -2.33 0.00"}, "the highest saddle, in r²SCAN": {"on a hop in which": "an atom of N moves 2.0 Å", "that atom's nearest atoms' distances, Å": {"Ga": [1.99], "Zr": [2.02, 2.1, 2.1]}, "guest's nearest atoms' distances, Å": {"N": [1.99], "Zr": [2.46, 2.48, 2.48, 2.5, 2.51, 2.51]}, "guest's Bader charge, e": -1.1, "guest's Bader volume, Å³": 17.0, "guest's moment, μB": 0.0, "relaxation volume, Å³": 20.5, "atoms around the guest (x y z from it, Å)": "N 1.30 1.39 0.57; Zr -0.02 -0.14 2.46; Zr -2.48 -0.09 0.01; Zr -0.10 -0.12 -2.48; Zr -0.05 -2.50 0.01; Zr -0.26 2.49 -0.09; Zr 2.49 -0.24 0.01; N 2.26 -0.10 -2.32; N -0.09 2.24 -2.34; N -2.39 -0.10 2.32; N -2.39 -0.08 -2.33; N -2.47 2.25 -0.04; N -0.04 -2.42 -2.32; N 2.34 -0.20 2.40; N -0.05 -2.42 2.33; N 2.29 -2.47 -0.01; N -2.37 -2.40 0.00"}, "path": {"about": "Energies here are r²SCAN's with the quicker settings, over form A, which is the lowest with the final ones. These hops can be repeated without end, and each round advances the guest by 1.62 Å along [1 1 0] on average.", "forms": {"A": {"energy, eV": 0.0, "form": "The guest is on a site of N, 0.02 Å from its centre. Empty site: N (4.6 Å from the guest)."}, "B": {"energy, eV": 0.07, "form": "The guest is on a site of N, 0.07 Å from its centre. Empty site: N (3.2 Å from the guest)."}, "C": {"energy, eV": 2.95, "form": "The guest is on a site of N, 0.03 Å from its centre. Empty or shared sites: N (3.2 Å from the guest), N (3.2 Å from the guest). An atom of N lies off the sites, 1.91 Å from the guest."}}, "hops": [{"from": "B", "to": "C", "in which": "an atom of N moves 2.0 Å", "top, eV": 3.39}, {"from": "C", "to": "B", "in which": "an atom of N moves 2.0 Å", "top, eV": 3.39}, {"from": "B", "to": "B", "in which": "the guest moves 3.09 Å", "top, eV": 3.26}]}, "run_times": ["r²SCAN relaxation of the perfect supercell, in our DFT code (128 atoms): 57 s on 16 vCPUs (AMD EPYC).", "r²SCAN single points at the full cutoff, on the fine mesh with a search for lower electronic states, and on the coarse mesh, in our DFT code, 2 runs (127 to 128 atoms): 750 to 1,172 s each on 16 vCPUs (AMD EPYC, Intel Xeon).", "single points in PBEsol, RPBE, optB86b-vdW, in our DFT code, 2 runs (127 to 128 atoms): 121 to 138 s each on 8 vCPUs (AMD EPYC).", "relaxations of a reference crystal or molecule in each functional, in our DFT code, 8 runs (2 to 8 atoms): 6 to 79 s each on 8 vCPUs (AMD EPYC).", "a search for forms and paths with the learned potential PET-OMat-S 1.0, which only proposes structures (127 atoms): 800 s on 8 vCPUs (AMD EPYC).", "a stretch of the search for the lowest path, which is many r²SCAN relaxations and elastic bands, in our DFT code (127 atoms): 103 s on one H100.", "r²SCAN single points at the full cutoff, on the fine mesh with a search for lower electronic states, and on the coarse mesh, in our DFT code, 6 runs (127 to 128 atoms): 35 to 47 s each on one H100.", "single points in PBEsol, RPBE, optB86b-vdW, in our DFT code, 2 runs (127 to 128 atoms): 11 to 43 s each on one H100.", "a search for single sites' forms with the learned potential PET-OMat-S 1.0, which only proposes structures, 2 runs (127 to 128 atoms): 73 to 353 s each on 4 vCPUs (AMD EPYC).", "r²SCAN relaxations of one site, in our DFT code, 2 runs (127 to 128 atoms): 57 to 82 s each on 8 vCPUs (AMD EPYC, AMD EPYC 9755)."]}